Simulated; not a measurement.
{"formula": "Y2AgZn2", "space_group": "C2/m", "property": "Bader charges", "method": {"name": "r²SCAN, with Bader's analysis of the density", "program": "our DFT code", "known_error": "In our tests on over 100 crystals, our DFT code's and VASP's mean charges of an element differed by 0.01 e in the median, and by about 0.3 e at most, in perchlorates, where our DFT code's match a calculation with all the electrons."}, "notes": ["Sites are numbered by element in the order of the structure's list, and are given only where an element's atoms differ by 0.05 e or more.", "A Bader charge is not an oxidation state: in a salt it's usually smaller, and in an alloy it also counts how the atoms share the space.", "Our own script averages the atoms' charges, and gives any maximum of the density on a bond between two like atoms of a non-metal or metalloid to those atoms.", "Electrons between the atoms, as in an electride, count as an atom's unless the density has a maximum there."], "values": {"mean_charges_e": {"Y": 1.55, "Ag": -1.11, "Zn": -1.0}, "charges_of_unlike_sites_e": {"Y1": 1.62, "Y2": 1.49, "Zn1": -0.6, "Zn2": -1.4}, "mean_basin_volumes_Å3": {"Y": 18.2, "Ag": 25.2, "Zn": 24.2}}, "structure": {"cell": {"a": 10.085, "b": 4.553, "c": 10.642, "beta": 115.96}, "sites": [["Y", "4i", 0.0128, 0, 0.3314], ["Y", "4i", 0.1945, 0, 0.1077], ["Ag", "4i", 0.2762, 0, 0.6521], ["Zn", "4i", 0.3633, 0, 0.4324], ["Zn", "4i", 0.4852, 0, 0.1098]], "relaxed_in": "r²SCAN", "starting_structure": "a calculated one from the Alexandria database"}, "ground_state": {"method": "r²SCAN", "program": "our DFT code", "energy_above_hull_meV_per_atom": 59, "magnetic_order": "none"}, "run_times": {"this_property": ["Our DFT code, r²SCAN single point with Bader charges (10 atoms, 450 k-points): 23 s on 16 vCPUs (AMD EPYC)."]}}